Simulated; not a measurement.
{"formula": "LaIrAs2", "space_group": "Cmcm", "property": "orbital make-up of the electronic states", "method": {"name": "r²SCAN, with Löwdin's projections of the states", "program": "our DFT code", "known_error": "In our tests on 61 crystals, our DFT code and VASP agreed within 0.05 eV on a centre and 1 point on a share nine times in ten, but another choice of orbitals often changes a share by 10 to 60% of itself, and typically moves a centre by 0.1 eV, or by 0.3 for an early metal's d and 0.7 for a metal's p."}, "notes": ["Our DFT code projects the states on free atoms' orbitals, made orthogonal by Löwdin's method, and our own script averages over energy, so counts and shares are approximate.", "A shell's centre is the mean energy of the middle 80% of its filled states, over all its element's atoms, and its marks are the means around their 10% and 90% points. Its count includes its share of the bonds, so a formally empty shell has one too.", "Energies are from the Fermi level, and states are counted down to −12 eV, or −17 for La 5d, As 4s and As 4p. A shell may have gaps between its marks, so its centre is a mean and needn't be a level. Weight in a distant band can pull a mark far out, and the centre too.", "Densities of states are of both spins, and are converged to about 5%, except beside narrow peaks and in dips. Those at the Fermi level are averaged over about 0.1 eV, so beside a steep edge they take in its tail.", "The rest of the states lies in shells that aren't named, such as most elements' outer s, or in no orbital, as between the atoms. Most metals' empty p shells aren't projected on, so their neighbours' counts and shares take in part of that weight.", "The d shell of La is wide enough to take in part of the neighbours' states, so its weight in the filled states and at the Fermi level can be too high.", "The f shell of La is empty in the free atom, so its count is mixed in from other states, and its weight in the filled states and at the Fermi level depends much on the projection.", "These states are calculated without spin–orbit coupling, which would split Ir 5d."], "values": {"filled_shells": {"La 5d": {"electrons_per_atom": 2.1, "centre_eV": -3.12, "lower_mark_eV": null, "upper_mark_eV": -0.6}, "La 4f": {"electrons_per_atom": 0.2, "centre_eV": -1.72, "lower_mark_eV": -5.2, "upper_mark_eV": -0.2}, "Ir 5d": {"electrons_per_atom": 7.9, "centre_eV": -3.29, "lower_mark_eV": -5.7, "upper_mark_eV": -1.3}, "As 4s": {"electrons_per_atom": 1.6, "centre_eV": -11.7, "lower_mark_eV": -13.1, "upper_mark_eV": -5.9}, "As 4p": {"electrons_per_atom": 3.4, "centre_eV": -4.12, "lower_mark_eV": -6.9, "upper_mark_eV": -1.1}}, "states_at_the_fermi_level_per_eV_per_atom": 0.3, "mean_states_per_eV_per_atom_in_ranges_from_the_fermi_level": {"−1.5 to 0 eV": 0.48, "−0.3 to 0 eV": 0.37, "0 to 0.3 eV": 0.29, "0 to 1.5 eV": 0.42}, "shares_at_the_fermi_level_percent": {"As 4p": 34, "Ir 5d": 26, "La 5d": 20, "La 4f": 8, "As 4s": 5, "the rest": 7}, "states_at_the_fermi_level_per_eV_per_atom_of_its_element": {"La 5d": 0.24, "La 4f": 0.094, "Ir 5d": 0.31, "As 4s": 0.03, "As 4p": 0.21}}, "structure": {"cell": {"a": 4.421, "b": 16.457, "c": 4.61}, "sites": [["La", "4c", 0, 0.1086, 0.25], ["Ir", "4c", 0, 0.3138, 0.25], ["As", "4c", 0, 0.4632, 0.25], ["As", "4c", 0, 0.7472, 0.25]], "relaxed_in": "r²SCAN", "starting_structure": "a calculated one from the Alexandria database"}, "ground_state": {"method": "r²SCAN", "program": "our DFT code", "energy_above_hull_meV_per_atom": 80, "magnetic_order": "none"}, "notes_on_the_results": {"notes": ["Part of La 5d lies far down, among the s bands, which pull its lower mark down to −9.8 eV, so that isn't given as a value.", "Within 1.5 eV of the Fermi level the density of states, per eV and atom and averaged over about 0.1 eV, is highest (0.93) at the upper end of that range. Within 1.5 eV of the Fermi level it is lowest (0.28) at +0.55 eV."]}, "run_times": {"this_property": ["Our DFT code, r²SCAN single point with density of states (8 atoms, 8×8×8 k-mesh, 3,150-point k-mesh for the density of states): 40 s on 16 vCPUs (AMD EPYC)."]}}